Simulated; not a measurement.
{"formula": "Zr5Ru4Cu", "space_group": "P4/mmm", "property": "relaxed structure and formation energy", "method": {"name": "r²SCAN", "program": "dft", "known_error": "On alloys and other crystals with few anions or none in our tests, it missed measured formation enthalpies by 0.05 eV per atom and volumes by 1.5% on average. Its competing phases and elements may have used any of our builds. Put on one zero, their energies agreed within 0.13 meV per atom in nine of ten, but about one magnetic run in fifty ended in another state."}, "notes": ["A learned potential took the relaxation's first steps, and DFT finished it. No distortion of lower symmetry was looked for, except any that an order of spins or orbitals brings, so the crystal may be unstable against one.", "The hull is built from a list of measured and predicted phases of these elements, in the same method. Most of those were relaxed by a learned potential and then loosely by DFT, which in a few left the potential's cell as it was.", "In our tests the cohesive energies of 22 transition metals missed by 0.4 eV per atom on average, and a compound carries its elements' errors in proportion.", "The states at the Fermi level are averaged over about 0.1 eV.", "A label such as Zr1 counts that element's sites, in the structure's order.", "The formation energy is relative to ω-Zr (lower in r²SCAN than its usual form), hcp Ru and fcc Cu.", "Our list of phases has no other structure of this formula, so none was compared."], "structure": {"cell": {"a": 3.246, "c": 16.436}, "sites": [["Zr", "1a", 0, 0, 0], ["Zr", "2g", 0, 0, 0.1995], ["Zr", "2g", 0, 0, 0.3992], ["Ru", "2h", 0.5, 0.5, 0.0996], ["Ru", "2h", 0.5, 0.5, 0.2991], ["Cu", "1d", 0.5, 0.5, 0.5]], "relaxed_in": "r²SCAN", "before_relaxation": {"source": "a calculated one from the Alexandria database", "space_group": "P4/mmm", "cell": {"a": 3.263, "c": 16.58}, "sites": [["Zr", "1a", 0, 0, 0], ["Zr", "2g", 0, 0, 0.1995], ["Zr", "2g", 0, 0, 0.3989], ["Ru", "2h", 0.5, 0.5, 0.0996], ["Ru", "2h", 0.5, 0.5, 0.2991], ["Cu", "1d", 0.5, 0.5, 0.5]]}}, "values": {"formation_energy_eV_per_atom": -0.593, "energy_above_hull_meV_per_atom": 16, "cohesive_energy_eV_per_atom": 6.35, "band_gap_eV": 0.0, "states_at_fermi_level_per_eV_per_atom": 0.41, "unenhanced_sommerfeld_coefficient_mJ_per_K2_per_mol_of_atoms": 0.97, "density_g_per_cm3": 8.86, "volume_Å3_per_atom": 17.32, "magnetic_order": "none", "dimensions_of_bonding": 3, "is_polar": false, "nearest_neighbours_Å": {"Zr–Ru": 2.82, "Zr–Cu": 2.83}, "neighbours": {"Zr1": "8 Ru at 2.82 Å and 6 Zr (4 at 3.25 and 2 at 3.28 Å)", "Zr2": "8 Ru at 2.82 Å and 6 Zr (4 at 3.25 and 2 at 3.28 Å)", "Zr3": "4 Ru at 2.82 Å, 4 Cu at 2.83 Å and 6 Zr (4 at 3.25, 1 at 3.28 and 1 at 3.31 Å)", "Ru1": "8 Zr at 2.82 Å and 6 Ru (4 at 3.25 and 2 at 3.28 Å)", "Ru2": "8 Zr at 2.82 Å, 5 Ru (4 at 3.25 and 1 at 3.28 Å) and 1 Cu at 3.30 Å", "Cu": "8 Zr at 2.83 Å, 4 Cu at 3.25 Å and 2 Ru at 3.30 Å"}, "lowest_mixture_of_other_formulas": [{"formula": "ZrRu", "space_group": "Pm-3m", "share_of_atoms": 0.8, "formation_energy_eV_per_atom": -0.72, "structure_is_from": "the Materials Project"}, {"formula": "Zr7Cu10", "space_group": "Cmce", "share_of_atoms": 0.131, "formation_energy_eV_per_atom": -0.183, "structure_is_from": "the Materials Project"}, {"formula": "Zr2Cu", "space_group": "I4/mmm", "share_of_atoms": 0.069, "formation_energy_eV_per_atom": -0.128, "structure_is_from": "the Materials Project"}], "energy_above_that_mixture_meV_per_atom": 16}, "notes_on_the_results": {"notes": ["No lower state came from starting with parallel or opposed spins."]}, "run_times": {"relaxation_and_ground_state": ["The learned potential PET-MAD, first guess at the structure, which DFT may not use (10 atoms): 16 s on 4 vCPUs (AMD EPYC).", "r²SCAN single point, 7 runs (10 atoms): from 10 s (256 k-points, light settings) to 27 s (256 k-points, spin-polarised, light settings) on 4 vCPUs (AMD EPYC), summing to 2.2 min.", "r²SCAN single point, 4 runs (20 atoms, 128 k-points, spin-polarised, light settings): 14 to 20 s each on 16 vCPUs (AMD EPYC), summing to 64 s.", "r²SCAN relaxation (10 atoms, 256 k-points, 5 steps): 10 s on 16 vCPUs (AMD EPYC).", "r²SCAN single point with band energies (10 atoms, 288 k-points, bands at 141 k-points): 13 s on 16 vCPUs (AMD EPYC).", "Together these used 33 vCPU-minutes."]}}